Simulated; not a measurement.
{"formula": "Ba2Sr3CaTe6", "space_group": "C2/m", "property": "dielectric response", "method": {"name": "r²SCAN perturbation theory for the field, and r²SCAN+rVV10 finite displacements for the vibrations, at 0 K", "program": "dft", "known_error": "In our tests against measurements, in r²SCAN, electronic permittivities of main-group and closed-shell compounds were typically 4% too high (65 crystals), and static ones under 20 were 4% off (85, mostly measured at room temperature)."}, "notes": ["The indices and the reflectance, at normal incidence, hold well below the gap and above the vibrations, and the polarisability is by Clausius and Mossotti's relation. A single permittivity is a mean over directions, and the single index and the reflectance follow from the mean electronic permittivity. The principal indices are listed lowest first, and the birefringence is their spread.", "Tensors have x along a and y in the plane of a and b, and a Born tensor is that of the atom at its site's listed position, with a row for each direction of the field. An element's sites are numbered in the structure's order.", "The listed frequencies are harmonic, at Γ and transverse, with each degenerate set given once. Stability away from Γ wasn't calculated.", "The values leave out spin–orbit coupling.", "The remaining notes are on the crystal's structure and ground state.", "The gap in r²SCAN+rVV10 is typically 20 to 30% too narrow, by our tests.", "With spin–orbit coupling a gap in r²SCAN+rVV10 is usually too narrow, so it needn't be nearer the real one than the gap without."], "structure": {"cell": {"a": 20.764, "b": 4.764, "c": 9.545, "beta": 103.29}, "sites": [["Ba", "4i", 0.3351, 0, 0.1694], ["Sr", "2a", 0, 0, 0], ["Sr", "4i", 0.3324, 0, 0.6644], ["Ca", "2c", 0, 0, 0.5], ["Te", "4i", 0.163, 0, 0.5723], ["Te", "4i", 0.1637, 0, 0.0914], ["Te", "4i", 0.4962, 0, 0.7387]], "relaxed_in": "r²SCAN+rVV10", "starting_structure": "a calculated one from the Alexandria database"}, "values": {"static_permittivity": 11.3, "electronic_permittivity": 5.49, "ionic_permittivity": 5.8, "refractive_index": 2.34, "principal_refractive_indices": [2.341, 2.343, 2.346], "birefringence": 0.004, "reflectance_below_the_gap": 0.161, "electronic_polarisability_Å3_per_formula_unit": 65.8, "static_permittivity_tensor": [[11.2, 0, 0], [0, 11.3, 0], [0, 0, 11.3]], "electronic_permittivity_tensor": [[5.49, 0, 0], [0, 5.48, 0], [0, 0, 5.5]], "born_charges_e": [{"site": "Ba", "mean": 2.52, "tensor": [[2.52, 0, 0.02], [0, 2.48, 0], [0.03, 0, 2.57]]}, {"site": "Sr1", "mean": 2.41, "tensor": [[2.38, 0, 0.01], [0, 2.34, 0], [0.03, 0, 2.5]]}, {"site": "Sr2", "mean": 2.36, "tensor": [[2.38, 0, -0.02], [0, 2.38, 0], [-0.02, 0, 2.31]]}, {"site": "Ca", "mean": 2.4, "tensor": [[2.41, 0, -0.02], [0, 2.49, 0], [-0.04, 0, 2.32]]}, {"site": "Te1", "mean": -2.42, "tensor": [[-2.45, 0, 0.01], [0, -2.42, 0], [0.02, 0, -2.4]]}, {"site": "Te2", "mean": -2.44, "tensor": [[-2.44, 0, -0.02], [0, -2.42, 0], [-0.03, 0, -2.45]]}, {"site": "Te3", "mean": -2.42, "tensor": [[-2.4, 0, 0.01], [0, -2.44, 0], [0.01, 0, -2.43]]}], "infrared_active_frequencies_cm-1": [45, 45, 63, 85, 89, 89, 93, 96, 102, 106, 113, 118, 119, 125, 125, 132, 152, 160], "permittivity_that_each_adds": [0.03, 0.03, 0.09, 0.25, 0.05, 0.08, 0.12, 0.65, 0.7, 0.38, 0.07, 0.66, 0.49, 0.54, 0.8, 0.68, 0.08, 0.08], "other_optical_frequencies_cm-1": [40, 40, 57, 69, 79, 89, 93, 94, 99, 106, 108, 113, 125, 126, 137], "highest_polar_longitudinal_frequency_cm-1": 175}, "ground_state": {"method": "r²SCAN+rVV10", "program": "dft", "energy_above_hull_meV_per_atom": 24, "magnetic_order": "none"}, "notes_on_the_results": {"notes": ["Of the 5.80 that the ions add to the mean permittivity, 0.80 comes from the vibration at 125 cm⁻¹ (kinetic energy 51% Sr and 41% Te), 0.70 from that at 102 cm⁻¹ (47% Sr, 38% Te and 11% Ba) and 0.68 from that at 132 cm⁻¹ (50% Sr, 33% Ca and 17% Te). The lowest vibration that adds 0.1 or more is at 85 cm⁻¹ (65% Sr and 21% Te), and adds 0.25. The polar vibrations' mean frequency, weighted by what each adds and taken over inverse squares, is 109 cm⁻¹. That leaves out those under 63 cm⁻¹, which together add only 0.06.", "The lowest optical vibration's kinetic energy is 53% Te, 31% Ba and 16% Sr, and the highest one's 74% Ca and 18% Sr.", "The structure's symmetry forbids piezoelectricity."]}, "run_times": {"this_property": ["r²SCAN+rVV10 finite-difference Γ-point phonons with their ground state (12 atoms, 36 k-points): 1.7 min on 16 vCPUs (AMD EPYC).", "r²SCAN DFPT permittivity and Born charges with their ground state (12 atoms, 36 k-points, further k-points of its own for the field's response): 83 s on 16 vCPUs (AMD EPYC).", "Together these used 49 vCPU-minutes."]}}